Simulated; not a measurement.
{"material": "amorphous SiO₂/largely crystalline HfO₂ with an oxide layer of 75% Ag and 25% Be", "family": "dipole layers between amorphous silica and largely crystalline hafnia", "design": {"dopant": "Be", "codopant": "Ag", "share": 75}, "added_cations_1e14_per_cm2": {"Ag": 5.44, "Be": 1.81}, "method": "Learned potentials made this structure. NEP89 quenched the two films, and PET-MAD relaxed them, and then, with every mass set to 25 u, melted the middle of the stack at 5000 K, held it at 3200 K for 4.5 ps, cooled it to 1400 K in 9 ps and then to 100 K, and relaxed it. r²SCAN at 500 eV (PAW, Γ point, dipole correction) then relaxed it for up to 12 steps, towards 0.12 eV/Å. Atoms tagged 0 stayed where the potentials put them, and those tagged 2 moved as one body. The undoped stacks' and crystalline oxides' values were calculated beforehand in the DFT code, with the same PAW files. A threshold shift is the vacuum step of a blank, which is the same stack with a layer of HfO₂, less this stack's.", "check_against_measurements": "This method missed its check: for six elements, differences between mean shifts were 0.32 V off, where 0.25 was allowed and predicting no change gives 0.44. That supports a large change's direction, and not its size. The other quantities are unchecked. No measured shift was compared for Ag. No measured shift was compared for Be.", "limits": "There is no silicon channel, gate metal or fixed charge, and the layer was put at the interface by hand. The potentials have no explicit long-range electrostatics. PET-MAD's energies favour large dipoles more than r²SCAN's do, so it probably exaggerates differences between layers. The slab's free faces can set its gap. The melt's height is fixed by an assumed volume for each oxide, which the added thickness mostly repeats.", "note": "This is one small glass. Its step scatters from glass to glass by 0.6 to 1.2 V, depending on the layer, so only the mean of many is a prediction. A state's shares are as the DFT code divides it among the atoms, and another division would give other shares.", "zero_of_the_shifts": "The blank only adds HfO₂ to HfO₂, which should shift nothing, yet its vacuum step lies 0.26 ± 0.05 V from that of the stack with no layer, for an unknown cause. So the zero of these shifts is unsure by about that much, and those from the blank were mostly more negative than the measured ones.", "threshold_shift_of_all_cells_V": {"mean": -0.872, "standard_error": 0.078, "cells": 122, "mean_from_the_stack_with_no_layer": -0.612}, "r2SCAN": {"vacuum_step_hafnia_less_silica_eV": 0.051, "slab_gap_eV": 2.419, "highest_filled_state_shares": {"O": 0.38, "Si": 0.01, "Hf": 0.01, "Ag": 0.59, "Be": 0.0}, "lowest_empty_state_shares": {"O": 0.41, "Si": 0.04, "Hf": 0.01, "Ag": 0.53, "Be": 0.0}, "threshold_shift_V": -1.468, "largest_force_left_eV_per_angstrom": 0.066, "dopants": {"Ag": {"effective_coordination_number": 2.43, "oxygen_bond_angstrom": 2.21, "share_of_its_oxygens_on_Si": 0.78, "share_of_its_oxygens_on_Hf": 0.44}, "Be": {"effective_coordination_number": 2.97, "oxygen_bond_angstrom": 1.539, "share_of_its_oxygens_on_Si": 0.8, "share_of_its_oxygens_on_Hf": 0.6}}, "Si_O_Si_bridges": 40, "oxygens_on_one_Si": 16, "O_O_bonds": 0}, "structure_from_the_learned_potentials": {"cell_angstrom": [10.5, 10.5, 28.0], "elements": "O O O O O O Si O O O O O Si Si O O Si O O Si O O Si Si O O O Si O Si Si O O O O O Si O O O Si O O Si Si Si O Si Si Si Si Si O O Si Si O O O O O Si O O Si O O O O O O O Hf O Hf Hf O Hf Hf Hf O Hf O O O O O O O Hf Hf O Hf Hf O O O O Hf O O O Hf O O O O Hf O O O O O Hf O O O Hf Hf Hf O Hf O O O Hf Hf O O O O O O O O O O Hf Hf O O O Hf O Ag Ag O Ag O Ag O O Ag O Be Ag Be", "tags": "1101110100001111010000111111010101100110101000101111100111111001100000012111212122221221212121112122112121121112211121111222212211221222212111221111111111111", "positions_angstrom": [[7.513, 4.243, 11.261], [2.592, 0.466, 12.524], [5.738, 10.232, 6.16], [3.45, 6.21, 13.36], [10.387, 1.64, 17.3], [4.312, 0.632, 10.578], [6.43, 6.566, 7.388], [0.427, 6.174, 11.442], [1.25, 0.537, 7.273], [0.655, 1.933, 5.153], [3.642, 8.702, 6.598], [6.142, 5.999, 8.91], [3.501, 3.751, 10.482], [4.909, 6.483, 9.925], [10.068, 1.211, 8.912], [3.867, 8.739, 12.855], [0.728, 7.141, 7.789], [4.126, 2.9, 9.219], [9.621, 7.134, 5.242], [8.644, 1.46, 8.127], [10.139, 5.967, 7.547], [3.02, 0.403, 5.48], [2.121, 5.569, 14.118], [7.167, 3.018, 15.936], [7.188, 9.482, 17.17], [5.167, 1.043, 13.017], [9.461, 8.188, 10.827], [0.802, 4.594, 11.489], [0.461, 9.756, 5.047], [4.637, 7.317, 12.947], [0.999, 1.764, 8.31], [4.273, 5.129, 10.465], [2.16, 6.698, 7.137], [1.042, 7.46, 9.315], [8.414, 1.706, 11.669], [4.944, 6.432, 6.674], [1.363, 0.512, 5.657], [8.062, 2.58, 9.207], [5.855, 7.354, 14.019], [7.773, 0.113, 7.901], [3.703, 1.325, 9.266], [8.379, 9.39, 5.731], [5.481, 4.356, 19.279], [7.14, 9.61, 6.788], [4.124, 10.233, 6.538], [3.674, 7.267, 7.309], [3.673, 2.844, 11.823], [10.28, 2.947, 6.138], [0.517, 7.665, 10.809], [5.864, 0.971, 14.465], [2.377, 9.368, 12.776], [8.498, 3.047, 10.771], [10.039, 3.679, 11.051], [0.056, 8.493, 7.194], [9.87, 8.713, 5.741], [3.931, 1.245, 12.046], [4.816, 1.241, 15.646], [1.527, 8.68, 11.546], [1.942, 4.196, 10.413], [6.711, 10.115, 14.57], [8.058, 4.364, 15.671], [9.252, 5.818, 6.19], [8.962, 2.128, 6.676], [5.266, 7.165, 11.377], [0.808, 1.102, 16.017], [9.746, 4.379, 5.547], [3.961, 7.389, 8.904], [6.796, 8.162, 7.451], [7.65, 5.815, 6.596], [4.055, 0.388, 8.031], [0.745, 3.134, 7.453], [2.088, 1.549, 9.454], [5.165, 6.694, 21.422], [1.568, 4.269, 18.937], [2.98, 0.415, 18.324], [8.732, 5.61, 17.427], [5.164, 2.81, 22.896], [7.038, 8.1, 18.761], [3.414, 4.106, 22.526], [0.583, 8.408, 15.642], [1.665, 2.81, 22.898], [6.916, 9.357, 22.523], [10.415, 0.327, 21.137], [6.914, 2.856, 20.941], [8.598, 6.811, 19.214], [5.167, 8.062, 22.893], [5.164, 0.002, 22.948], [1.573, 9.122, 14.112], [3.413, 2.855, 20.941], [1.569, 5.738, 17.35], [3.415, 9.356, 22.523], [8.485, 4.1, 18.707], [6.912, 4.106, 22.526], [10.463, 3.043, 18.774], [1.844, 9.411, 19.069], [2.533, 4.751, 15.501], [3.415, 0.328, 21.134], [5.836, 3.451, 16.776], [8.663, 6.692, 21.424], [10.418, 8.107, 20.937], [2.149, 7.725, 16.891], [8.654, 1.605, 19.317], [10.415, 9.354, 22.524], [1.68, 1.696, 19.33], [3.416, 5.579, 21.136], [10.442, 4.421, 17.102], [4.33, 9.469, 18.178], [1.664, 6.692, 21.421], [7.675, 1.919, 17.013], [1.414, 2.402, 15.269], [2.051, 0.237, 16.587], [8.665, 8.061, 22.894], [8.664, 0.003, 22.953], [6.733, 2.922, 18.863], [3.464, 5.691, 18.075], [8.99, 8.102, 15.014], [10.416, 2.854, 20.944], [8.747, 0.257, 17.733], [0.065, 8.345, 18.878], [3.611, 3.824, 19.002], [3.319, 2.79, 17.184], [5.166, 1.443, 21.423], [3.416, 8.105, 20.939], [1.664, 5.252, 22.949], [5.164, 5.252, 22.95], [7.081, 8.339, 15.411], [1.664, 1.442, 21.425], [8.666, 2.811, 22.898], [4.971, 1.748, 19.145], [10.277, 6.945, 17.262], [8.661, 5.252, 22.952], [6.913, 5.578, 21.136], [1.503, 6.866, 19.302], [6.918, 8.107, 20.938], [1.664, 8.06, 22.892], [6.917, 0.33, 21.135], [1.666, 0.002, 22.951], [3.388, 7.809, 18.709], [10.414, 4.106, 22.527], [8.704, 9.388, 19.226], [5.28, 7.226, 19.316], [7.173, 6.923, 16.985], [8.667, 1.444, 21.426], [10.412, 5.578, 21.138], [7.662, 4.548, 13.388], [10.106, 3.679, 14.675], [6.896, 2.298, 14.505], [9.012, 10.3, 10.94], [0.984, 6.549, 14.713], [9.081, 8.309, 12.953], [1.382, 4.496, 13.041], [10.252, 0.262, 15.128], [9.366, 1.1, 13.452], [10.257, 9.484, 17.241], [4.695, 2.418, 16.555], [8.112, 6.326, 10.931], [2.467, 3.26, 15.92]]}, "structure_after_r2SCAN": {"cell_angstrom": [10.5, 10.5, 28.0], "elements": "O O O O O O Si O O O O O Si Si O O Si O O Si O O Si Si O O O Si O Si Si O O O O O Si O O O Si O O Si Si Si O Si Si Si Si Si O O Si Si O O O O O Si O O Si O O O O O O O Hf O Hf Hf O Hf Hf Hf O Hf O O O O O O O Hf Hf O Hf Hf O O O O Hf O O O Hf O O O O Hf O O O O O Hf O O O Hf Hf Hf O Hf O O O Hf Hf O O O O O O O O O O Hf Hf O O O Hf O Ag Ag O Ag O Ag O O Ag O Be Ag Be", "tags": "1101110100001111010000111111010101100110101000101111100111111001100000012111212122221221212121112122112121121112211121111222212211221222212111221111111111111", "positions_angstrom": [[7.392, 4.178, 11.21], [2.46, 0.396, 12.452], [5.738, 10.232, 6.16], [3.269, 6.103, 13.241], [10.151, 1.462, 17.124], [4.25, 0.572, 10.549], [6.43, 6.566, 7.388], [0.314, 6.095, 11.333], [1.25, 0.537, 7.273], [0.655, 1.933, 5.153], [3.642, 8.702, 6.598], [6.142, 5.999, 8.91], [3.416, 3.712, 10.428], [4.873, 6.44, 9.904], [10.061, 1.225, 8.906], [3.731, 8.643, 12.753], [0.728, 7.141, 7.789], [4.082, 2.871, 9.18], [9.621, 7.134, 5.242], [8.644, 1.46, 8.127], [10.139, 5.967, 7.547], [3.02, 0.403, 5.48], [1.934, 5.45, 13.984], [6.97, 2.857, 15.809], [6.961, 9.308, 17.032], [5.035, 0.929, 12.94], [9.347, 8.111, 10.7], [0.688, 4.514, 11.369], [0.461, 9.756, 5.047], [4.469, 7.21, 12.887], [0.999, 1.764, 8.31], [4.182, 5.093, 10.38], [2.16, 6.698, 7.137], [1.043, 7.455, 9.305], [8.286, 1.638, 11.568], [4.944, 6.432, 6.674], [1.363, 0.512, 5.657], [7.989, 2.571, 9.143], [5.651, 7.198, 13.981], [7.773, 0.113, 7.901], [3.673, 1.302, 9.257], [8.379, 9.39, 5.731], [5.236, 4.147, 19.135], [7.14, 9.61, 6.788], [4.124, 10.233, 6.538], [3.674, 7.267, 7.309], [3.565, 2.785, 11.76], [10.28, 2.947, 6.138], [0.406, 7.607, 10.762], [5.735, 0.804, 14.375], [2.252, 9.3, 12.738], [8.384, 2.996, 10.715], [9.926, 3.615, 10.92], [0.056, 8.493, 7.194], [9.87, 8.713, 5.741], [3.804, 1.177, 11.996], [4.675, 1.048, 15.548], [1.355, 8.636, 11.538], [1.853, 4.14, 10.307], [6.586, 9.949, 14.42], [7.842, 4.217, 15.549], [9.252, 5.818, 6.19], [8.962, 2.128, 6.676], [5.196, 7.083, 11.363], [0.593, 0.926, 15.864], [9.746, 4.379, 5.547], [3.961, 7.389, 8.904], [6.796, 8.162, 7.451], [7.65, 5.815, 6.596], [4.055, 0.388, 8.031], [0.745, 3.134, 7.453], [2.062, 1.514, 9.459], [4.928, 6.479, 21.256], [1.327, 4.071, 18.802], [2.781, 0.216, 18.18], [8.514, 5.44, 17.294], [4.927, 2.595, 22.73], [6.804, 7.911, 18.614], [3.177, 3.891, 22.36], [0.408, 8.255, 15.521], [1.428, 2.595, 22.732], [6.679, 9.142, 22.357], [10.178, 0.112, 20.971], [6.677, 2.641, 20.775], [8.364, 6.612, 19.062], [4.93, 7.847, 22.728], [4.927, -0.213, 22.782], [1.494, 9.028, 14.086], [3.176, 2.64, 20.775], [1.334, 5.544, 17.241], [3.178, 9.141, 22.357], [8.242, 3.907, 18.541], [6.675, 3.891, 22.36], [10.232, 2.839, 18.619], [1.634, 9.208, 18.912], [2.304, 4.599, 15.348], [3.178, 0.113, 20.968], [5.626, 3.288, 16.622], [8.426, 6.477, 21.258], [10.181, 7.892, 20.771], [1.939, 7.521, 16.735], [8.436, 1.412, 19.158], [10.178, 9.139, 22.359], [1.452, 1.493, 19.151], [3.179, 5.364, 20.971], [10.219, 4.234, 16.946], [4.111, 9.256, 18.001], [1.427, 6.477, 21.255], [7.464, 1.738, 16.866], [1.195, 2.229, 15.111], [1.824, 0.063, 16.454], [8.428, 7.846, 22.729], [8.427, -0.212, 22.787], [6.502, 2.736, 18.713], [3.229, 5.491, 17.927], [8.809, 7.927, 14.863], [10.178, 2.639, 20.778], [8.523, 0.065, 17.591], [-0.155, 8.166, 18.735], [3.373, 3.622, 18.857], [3.1, 2.627, 17.003], [4.929, 1.228, 21.257], [3.179, 7.89, 20.773], [1.427, 5.037, 22.783], [4.927, 5.037, 22.784], [6.912, 8.174, 15.298], [1.427, 1.227, 21.259], [8.429, 2.596, 22.732], [4.725, 1.542, 18.951], [10.063, 6.769, 17.11], [8.424, 5.037, 22.786], [6.676, 5.363, 20.97], [1.267, 6.666, 19.139], [6.681, 7.892, 20.772], [1.427, 7.845, 22.726], [6.68, 0.115, 20.97], [1.428, -0.214, 22.785], [3.172, 7.605, 18.55], [10.176, 3.891, 22.362], [8.474, 9.195, 19.081], [5.059, 7.019, 19.149], [6.977, 6.751, 16.837], [8.43, 1.228, 21.261], [10.175, 5.363, 20.972], [7.534, 4.494, 13.324], [9.931, 3.562, 14.531], [6.75, 2.136, 14.376], [8.873, 10.222, 10.852], [0.771, 6.432, 14.499], [8.907, 8.179, 12.819], [1.242, 4.36, 12.906], [10.055, 0.064, 14.97], [9.169, 0.972, 13.348], [10.042, 9.309, 17.102], [4.49, 2.245, 16.425], [8.035, 6.228, 10.889], [2.251, 3.097, 15.754]]}, "run_times": ["melt and quench of 2 cells with the learned potential PET-MAD, 64 runs (157 atoms): 2,013 to 5,368 s each on 4 vCPUs (AMD EPYC, Intel Xeon).", "r²SCAN relaxation, 124 runs (157 atoms): 107 to 749 s each on 16 vCPUs (AMD EPYC, Intel Xeon).", "HSE06 single point, 4 runs (157 atoms): 592 to 692 s each on 16 vCPUs (AMD EPYC)."]}